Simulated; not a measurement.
{"formula": "Ga7AlSb8", "space_group": "F-43m", "property": "point defect", "of": {"defect": "V on Ga's site", "site": ["Ga", "24g", 0.0002, 0.25, 0.25]}, "method": {"name": "r²SCAN+rVV10 supercell at one k-point, searched from several starting structures in PBEsol, corrected for its size, and set against HSE06's band edges, with the energies of the states that are stable or nearly so from a larger supercell of 128 atoms", "program": "VASP 6.6.1, with our DFT code for the band edges and the permittivity, and pydefect 0.10.1 for the correction", "known_error": "Twenty-nine levels of Ti to Cu, nearly all in tetrahedral semiconductors, were 0.2 eV from measured ones on average, but both in gaps of over 3.5 eV were 0.8 too high; formation energies were 0.5 eV off for Schottky and Frenkel pairs, nearly all in halides, and a like calculation of neutral oxygen vacancies was 0.8 eV off; those tests had no larger supercell."}, "notes": ["Only the nearest neighbours are listed, so longer bonds may be left out. An element's sites are numbered in the order in which the structure lists them.", "The remaining notes are on the crystal's structure and ground state.", "Without spin–orbit coupling, a narrow gap in r²SCAN+rVV10 of a compound of Sb, Te, Hg or Tl can be too wide as well as too narrow.", "With spin–orbit coupling a gap in r²SCAN+rVV10 is usually too narrow, so it needn't be nearer the real one than the gap without."], "caution": "Some of these results are doubtful; see the notes after them.", "structure": {"cell": {"a": 12.222}, "sites": [["Ga", "4a", 0, 0, 0], ["Ga", "24g", 0.0002, 0.25, 0.25], ["Al", "4b", 0.5, 0.5, 0.5], ["Sb", "16e", 0.3746, 0.3746, 0.3746], ["Sb", "16e", 0.875, 0.875, 0.875]], "relaxed_in": "r²SCAN+rVV10", "starting_structure": "an ordered model of a disordered alloy, made by putting other elements into a structure from the Materials Project or the Crystallography Open Database and relaxing it with the learned potential PET-OMat"}, "values": {"host_band_gap_eV": 0.93, "stable_charges": [0, -1], "further_charges_may_be_stable": true, "transition_levels": [{"charges": "0/-1", "above_valence_band_eV": 0.71, "below_conduction_band_eV": 0.22}], "formation_energy_with_fermi_level_at_valence_band_top_eV": {"0": 1.35, "-1": 2.05}, "formation_energy_with_fermi_level_in_mid_gap_eV": 1.35, "growth_for_these_energies": {"favours_the_defect": "most", "chemical_potentials_from_elements_at_0_K_eV": {"V": -0.42, "Ga": -0.28}, "in_equilibrium_with": ["solid GaSb from the Materials Project", "solid V₂Ga₅ from the Materials Project", "solid V₃Sb₄ from Alexandria"]}, "unpaired_electrons": {"0": 2, "-1": 3}, "capture_of_a_carrier": {"charge_before": -1, "captures": "hole", "zero_phonon_line_eV": 0.71, "relaxation_energy_eV": 0.12, "mean_phonon_energy_meV": 14, "huang_rhys_factor": 8.6, "classical_barrier_to_nonradiative_capture_eV": 0.71, "emission_peak_if_radiative_eV": 0.59, "emission_width_at_300_K_eV": 0.19}}, "ground_state": {"method": "r²SCAN+rVV10", "program": "our DFT code", "energy_above_hull_meV_per_atom": 1, "magnetic_order": "none"}, "notes_on_the_results": {"notes": ["Charges from +2 to −4 were calculated, in a supercell of 64 atoms whose images lie 12.2 Å apart. There, at one mean-value k-point, away from Γ, VASP relaxed 78 defect structures with PBEsol, and then, with r²SCAN+rVV10, the best at each charge that the defect held. A relaxation stops, often at its first step in the second functional, once it is predicted to gain under 4 meV more in the first or 8 meV in the second, and that gain is counted. One that runs out of steps may have up to 50 meV left. The size correction (after Kumagai and Oba) uses a static permittivity of 15.6. Each of two sites of Ga had its own search through the charges. The numbers here are for the site Ga2, on which the defect costs least in r²SCAN+rVV10, to within 0.05 eV, at a charge of 0.", "Aligned by the mean electrostatic potential, HSE06's valence-band top lies 0.15 eV below r²SCAN+rVV10's, and its conduction-band bottom 0.22 eV above r²SCAN+rVV10's, whose gap is 0.56 eV with the supercell's settings. These values leave out spin–orbit coupling, which narrows the ground state's gap by 0.21 eV. Unless it is said below, a deep level stays put while those edges move, so its depth changes by that edge's shift.", "With r²SCAN+rVV10, VASP also relaxed the states that are stable or nearly so in a larger supercell, of 128 atoms whose images lie 17.3 Å apart, and corrected them likewise. That changed their energies by +0.04 eV at 0 and +0.12 eV at −1. The results include those changes, while the structures, the relaxation that follows a capture and any other state's energy are the first cell's. Counting from the valence-band top, the first cell alone gave (0/−1) at 0.62 eV.", "At a charge of 0, with two unpaired electrons and 85% of the atoms' spin on one V, it has 4 Sb at 2.67 Å, where Ga had 4 Sb at 2.64 Å. At a charge of −1, with three unpaired electrons and 86% of the atoms' spin on one V, it has 4 Sb at 2.67 Å, where Ga had 4 Sb at 2.64 Å.", "These energies put the crystal 1 meV per atom above its competing phases of other formulas, which is within the functional's error, so it is taken as level with them, which narrows the chemical potentials' range or fixes them.", "At a charge of −1 the defect can capture a hole from the valence-band top, which frees 0.71 eV. The atoms then move, by 3.9 amu^½ Å in mass-weighted distance, and give 0.12 eV to phonons, so the emission peaks at 0.59 eV. By the forces that set off that motion, the phonons' mean energy is 14 meV, and so the Huang–Rhys factor is 8.6. That makes the band 0.10 eV wide at half its height in the cold, and 0.19 eV at 300 K. The two states' parabolas cross 0.71 eV up, which is the classical barrier to capture without light. Any error in HSE06's gap passes into these energies. Stiff modes rule the phonons' mean energy, so the Huang–Rhys factor is a lower bound. This isn't the light of a transition within V's own d or f shells, which wasn't calculated. In our tests in GaN, this method's emission peaks were 0.15 to 0.9 eV too low.", "Where V has a partly filled d or f shell, its levels are less sure, since r²SCAN misplaces such a shell. At a charge of +2 a state with four unpaired electrons lay lowest in PBEsol, but had some of its charge in a band. So the one that was kept, with no unpaired electrons, may be an excited state, and that charge more stable than it seems. At a charge of −2 a state with two unpaired electrons lay lowest in PBEsol, but had some of its charge in a band. So the one that was kept, with no unpaired electrons, may be an excited state, and that charge more stable than it seems.", "The levels on the other site are only for information, and are from r²SCAN+rVV10's energies in the first supercell, counted from HSE06's valence-band top. On Ga1 it costs 0.01 eV more in mid-gap, and has (0/−1) at 0.61 eV.", "With the Fermi level at the valence-band top, the formation energy is 2.54 eV at a charge of +2, 4.34 eV at −2 and 7.56 eV at −4. By these runs those charges are never stable, and in a larger cell the defect may not keep them."]}, "run_times": {"this_property": ["Our DFT code, r²SCAN single point, 2 runs (16 atoms): 11 s (3×3×3 k-mesh) and 19 s (5×5×5 k-mesh) on 4 vCPUs (AMD EPYC).", "Our DFT code, r²SCAN single point with band energies (16 atoms, 4×4×4 k-mesh, bands at 32 k-points): 13 s on 16 vCPUs (AMD EPYC).", "Our DFT code, r²SCAN single point with band energies, 3 runs (16 atoms, 4×4×4 k-mesh): from 15 s (bands at 4 k-points) to 25 s (bands at 11 k-points) on 4 vCPUs (AMD EPYC), summing to 61 s.", "Our DFT code, HSE06 single point with band energies (16 atoms, 4×4×4 k-mesh, bands at 1 k-point): 1.8 min on 16 vCPUs (AMD EPYC).", "Our DFT code, r²SCAN DFPT Γ-point phonons, permittivity and Born charges with their ground state (16 atoms, 5×5×5 k-mesh, further k-points of its own for the field's response): 2.7 min on 16 vCPUs (AMD EPYC).", "pydefect, finite-size charge corrections, 86 runs: 2 to 5 s each on 4 vCPUs, summing to 4.2 min.", "Its runs, timed or not, include those on the perfect crystal, and any on an element, but not those behind its hull of competing phases."]}}